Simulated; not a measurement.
{"formula": "Cr2Co3Ir3", "space_group": "Amm2", "property": "plasma frequency and Fermi velocity", "method": {"name": "r²SCAN", "program": "The DFT code and BoltzTraP2 26.3.1", "known_error": "In our tests on 28 metals, its plasma frequencies missed the measured ones by 13% in the median and were mostly too high, most of all in the magnets Fe and FeSn, at 1.7 and 2.6 times the measured."}, "notes": ["BoltzTraP2 interpolated the bands from 869 irreducible k-points. The sums over the Fermi surface are at 300 K, without spin–orbit coupling. The plasma frequency is Drude's, unscreened. All electrons are taken to have one mean free path λ, which isn't calculated. Correlations that make electrons heavier are left out.", "These are the figures of the magnetic order that is given, and can change much with that order.", "The remaining notes are on the crystal's structure and ground state.", "r²SCAN puts the magnetic metals Cr, Fe and Co too low in energy beside many of their compounds, so one that has been made can seem unstable, most of all where that element is among its competing phases.", "r²SCAN can give a metal moments that are too large, or that the real one lacks, and can choose the wrong order."], "values": {"plasma_frequency_eV": 3.62, "rms_fermi_velocity_1e5_m_per_s": 2.66, "resistivity_times_mean_free_path_1e-16_ohm_m2": 12.0, "lowest_plasma_frequency_eV": 3.44, "highest_plasma_frequency_eV": 3.75, "resistivity_times_mean_free_path_along_best_axis_1e-16_ohm_m2": 11.5, "resistivity_times_mean_free_path_along_worst_axis_1e-16_ohm_m2": 12.4, "spin_polarisation_of_current_percent": -47}, "structure": {"cell": {"a": 4.248, "b": 5.342, "c": 9.008}, "sites": [["Cr", "2a", 0, 0, 0], ["Cr", "2b", 0.5, 0, 0.3262], ["Co", "2a", 0, 0, 0.4981], ["Co", "4e", 0.5, 0.2358, 0.5783], ["Ir", "2b", 0.5, 0, 0.8352], ["Ir", "4d", 0, 0.2502, 0.2439]], "relaxed_in": "r²SCAN", "starting_structure": "a calculated one from the Open Quantum Materials Database"}, "ground_state": {"method": "r²SCAN", "program": "dft", "energy_above_hull_meV_per_atom": 89, "magnetic_order": "ferrimagnetic"}, "notes_on_the_results": {"notes": ["The plasma frequency is 3.75 eV along b, 3.67 along c and 3.44 along a, with a root mean square of 3.62.", "The resistivity times λ is 11.5 × 10⁻¹⁶ Ω m² along a, 12.1 along c and 12.4 along b, with a harmonic mean of 12.0.", "The mean plasma frequency is 1.87 eV for the majority spin and 3.10 eV for the minority spin, which add in squares. In these sums the two spins have 0.41 and 0.50 states per eV and atom, with root-mean-square velocities of 2.05 and 3.07 × 10⁵ m/s. With one relaxation time, the current's spin polarisation is 47%, in favour of the minority spin."]}, "run_times": {"this_property": ["r²SCAN single point with band energies, 6 runs (8 atoms, 864 k-points, spin-polarised): from 20 s (bands at 135 k-points) to 70 s (bands at 320 k-points) on 16 vCPUs, summing to 3.8 min.", "BoltzTraP2, band interpolation and Boltzmann transport, 3 runs (8 atoms): from 7 s (17 bands, 135 irreducible k-points) to 12 s (18 bands, 869 irreducible k-points) on 4 vCPUs (AMD EPYC), summing to 27 s.", "Together these used 62 vCPU-minutes."]}}